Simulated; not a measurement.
{"formula": "NiPS", "space_group": "P2_13", "property": "plasma frequency and Fermi velocity", "method": {"name": "r²SCAN", "program": "The DFT code and BoltzTraP2 26.3.1", "known_error": "In our tests on 28 metals, its plasma frequencies missed the measured ones by 13% in the median and were mostly too high, most of all in the magnets Fe and FeSn, at 1.7 and 2.6 times the measured."}, "notes": ["BoltzTraP2 interpolated the bands from 1168 irreducible k-points. The sums over the Fermi surface are at 300 K, without spin–orbit coupling. The plasma frequency is Drude's, unscreened. All electrons are taken to have one mean free path λ, which isn't calculated. Correlations that make electrons heavier are left out.", "These are the figures of the magnetic order that is given, and can change much with that order.", "The remaining notes are on the crystal's structure and ground state.", "A real form can lie above another if it is made at high pressure or temperature. DFT can also misrank two forms, as r²SCAN puts rutile above anatase, and hcp Co above bcc."], "caution": "The crystal's structure or ground state is in some doubt; see the notes after the results.", "structure": {"cell": {"a": 5.54}, "sites": [["Ni", "4a", 0.0056, 0.0056, 0.0056], ["P", "4a", 0.611, 0.611, 0.611], ["S", "4a", 0.3887, 0.3887, 0.3887]], "relaxed_in": "r²SCAN", "starting_structure": "a measured one from the Crystallography Open Database"}, "values": {"plasma_frequency_eV": 2.91, "rms_fermi_velocity_1e5_m_per_s": 2.96, "resistivity_times_mean_free_path_1e-16_ohm_m2": 19.3, "spin_polarisation_of_current_percent": 19}, "ground_state": {"method": "r²SCAN", "program": "dft", "energy_above_hull_meV_per_atom": 32, "magnetic_order": "ferromagnetic", "kind_of_order_is_decided_in_this_method": false}, "notes_on_the_results": {"notes": ["The mean plasma frequency is 2.24 eV for the majority spin and 1.86 eV for the minority spin, which add in squares. In these sums the two spins have 0.13 and 0.39 states per eV and atom, with root-mean-square velocities of 4.52 and 2.19 × 10⁵ m/s. With one relaxation time, the current's spin polarisation is 19%, in favour of the majority spin.", "The remaining notes are on the crystal's structure and ground state.", "The crystal lies 32 meV per atom above another structure of this formula, one built by analogy with a form of PdPS, in space group Pbcn.", "The magnetic order is undecided, since the lowest states are too close to rank with confidence. DFT often gives a metal weak moments that the real one lacks, so this one's may not be real."]}, "run_times": {"this_property": ["r²SCAN single point with band energies, 10 runs (12 atoms, 864 k-points, spin-polarised): from 21 s (bands at 35 k-points) to 61 s (bands at 498 k-points) on 16 vCPUs (AMD EPYC), summing to 7.5 min.", "BoltzTraP2, band interpolation and Boltzmann transport, 5 runs (12 atoms, 12 bands): from 5 s (35 irreducible k-points) to 17 s (1,168 irreducible k-points) on 4 vCPUs (AMD EPYC), summing to 40 s.", "Together these used 2.0 vCPU-hours."]}}